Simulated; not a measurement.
{"material": "amorphous La₃₉Ti₃₇Si₂₄ oxide", "family": "optical oxide films and glasses", "design": {"base": "La", "second": "Si", "second_percent": 24, "third": "Ti", "third_percent": 37, "fourth": null, "fourth_percent": 0}, "nominal_atomic_percent": {"La": 13.9, "O": 64.35, "Si": 8.56, "Ti": 13.19}, "method": "The learned potential PET-MAD-S 1.6 cooled 6 melts of about 100 atoms (starting temperature 3900 to 4300 K) at 85 to 94 K/ps, with its pressure corrected to DFT's, to 45% of their starting temperature, and then to 300 K in a few ps. r²SCAN+rVV10 then relaxed each glass's atoms and volume at 0 K. Springs kept the hot anions from pairing. So fast a quench leaves more disorder than a real glass has, and the composition may really crystallise or unmix. VASP then calculated the cells in r²SCAN+rVV10 at one k-point, without spin. A cell counts as relaxed if no force is over 0.15 eV/Å. A learned potential proposes how the ions follow a strain or a field, and directions in which it slides are pinned. That can leave one cell's modulus a fifth too high. The moduli are Voigt's averages, an upper bound. Neighbours are counted within 1.32 times the cation's usual distance to its three nearest anions, and their means are over the cations. The mean bond length averages each kind of bond's median. The formation energy is from the elements' crystals and molecules, whose runs had their own cutoff and k-meshes, with no correction. The electrons' responses are plain r²SCAN's. The spectrum is of independent electrons on a finer mesh, with the empty bands raised by HSE06's shift. Tauc's line is fitted where α is 30,000 to 200,000 per cm, and no gap is given where it ends well below the cells' lowest transitions. The index is at 633 nm, from ε∞ in a finite field, with that spectrum's dispersion.", "check_against_measurements": {"summary": "Against measurements on dense films and bulk glasses of oxides and oxynitrides, this method's mean error, and its root-mean-square error in a change, were: density 1% low and 5% (45 cases); Young's modulus 18% low and 21% (29 cases); index 1% high and 3% (34 cases); dielectric constant κ 3% low and 37% (76 cases); Tauc gap 13% low and 23% (31 cases, and 1 with no value). Over amorphous materials of all sorts, they were 1% high and 2% for 50 bond lengths, and 1% high and 13% for 53 coordination numbers. No formation energy or thermal conductivity was compared.", "properties": {"density": {"bar": "met", "least_change_taken_as_resolved": "12%"}, "Young's modulus": {"bar": "missed, with an error in a change of 21% (23% among films), against a bar of 11% and 64% for predicting no change", "least_change_taken_as_resolved": "26%"}, "refractive index": {"bar": "missed, with an error in a change of 4.1% among films, against a bar of 3.5% and 19% for predicting no change", "least_change_taken_as_resolved": "7%"}, "dielectric constant κ": {"bar": "missed, with an error in a change of 37% (45% among films), against a bar of 15% and 90% for predicting no change", "least_change_taken_as_resolved": "57%"}, "Tauc gap": {"bar": "missed, with an error in a change of 23%, against a bar of 9% and 39% for predicting no change", "least_change_taken_as_resolved": "26%"}, "mean bond length": {"bar": "missed, with an error in a change of 2.7% among films, against a bar of 2% and 22% for predicting no change", "least_change_taken_as_resolved": "4%"}, "mean coordination number": {"bar": "missed, with an error in a change of 13% (15% among films), against a bar of 10% and 69% for predicting no change", "least_change_taken_as_resolved": "17%"}}}, "known_limit": "In the comparison with measurements, five of nine films with much La or Zr had a calculated κ of 1.6 to 1.8 times the measured one, though two of LaLuO₃ had a third too little. So a rise in κ that comes from adding either may not be real.", "density_g_per_cm3": {"mean": 4.672, "standard_error": 0.036, "cells": 6}, "youngs_modulus_gpa": {"mean": 89.647, "standard_error": 3.377, "cells": 6}, "refractive_index": {"mean": 2.025, "standard_error": 0.005, "cells": 4}, "static_dielectric_constant": {"mean": 19.749, "standard_error": 0.581, "cells": 4}, "tauc_gap_ev": {"mean": 4.555, "standard_error": 0.044, "cells": 4}, "mean_coordination": {"mean": 5.888, "standard_error": 0.046, "cells": 6}, "mean_bond_length_angstrom": {"mean": 2.172, "standard_error": 0.006, "cells": 6}, "formation_energy_ev_per_atom": {"mean": -3.463, "standard_error": 0.004, "cells": 6}, "reuss_lower_bound_on_youngs_modulus_gpa": 77.206, "neighbours": {"La": {"O": {"number": 7.583, "median_distance_angstrom": 2.515}}, "O": {"La": {"number": 1.642, "median_distance_angstrom": 2.515}, "Si": {"number": 0.536, "median_distance_angstrom": 1.632}, "Ti": {"number": 1.085, "median_distance_angstrom": 1.92}}, "Si": {"O": {"number": 4.0, "median_distance_angstrom": 1.632}}, "Ti": {"O": {"number": 5.329, "median_distance_angstrom": 1.92}}}, "spectrum": {"note": "Near and below the gap it includes the defect states that so fast a quench leaves.", "photon_energy_ev": [3.6, 4.1, 4.6, 5.1, 5.6, 6.1, 6.6, 7.1, 7.6], "epsilon_2": [0.0, 0.005, 0.074, 0.629, 1.91, 2.955, 3.133, 3.505, 3.848]}, "notes_on_the_results": {"remarks": ["HSE06's highest filled and lowest empty levels at Γ, which may be a defect's, lie 4.48, 4.78, 4.23, 4.06 eV apart in the cells. It puts the six levels on each side of the gap 1.23 eV further apart, on average, than r²SCAN does.", "Tauc's line is fitted to the cells' mean r²SCAN spectrum of independent electrons, raised by that much, where α is 30,000 to 200,000 cm⁻¹. α first reaches 10,000 cm⁻¹ at 4.70 eV and 100,000 cm⁻¹ at 5.25 eV.", "The cells' own indices are 2.015, 2.019, 2.034, 2.031, and those cells' mean density is 4.710 g/cm³."]}, "run_times": ["melt and quench on the learned potential PET-MAD-S 1.6 (with VASP's single points, to correct its pressure), 6 runs (98 to 101 atoms): 5,763 to 11,976 s each on 4 vCPUs (AMD EPYC).", "r²SCAN+rVV10 relaxation in VASP, 6 runs (98 to 101 atoms): 455 to 1,362 s each on 16 vCPUs (AMD EPYC, Intel Xeon).", "r²SCAN response to a field in VASP, 4 runs (98 to 101 atoms): 2,800 to 3,387 s each on 16 vCPUs (AMD EPYC).", "r²SCAN+rVV10 force constants in VASP, 4 runs (98 to 101 atoms): 833 to 1,207 s each on 16 vCPUs (AMD EPYC).", "r²SCAN+rVV10 elastic constants in VASP, 6 runs (98 to 101 atoms): 1,222 to 4,411 s each on 16 vCPUs (AMD EPYC, Intel Xeon).", "HSE06 levels in VASP, 4 runs (98 to 101 atoms): 234 to 577 s each on 16 vCPUs (AMD EPYC).", "r²SCAN optical spectrum in VASP, 4 runs (98 to 101 atoms): 669 to 1,714 s each on 16 vCPUs (AMD EPYC, Intel Xeon)."]}